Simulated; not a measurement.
{"formula": "ZnS", "space_group": "P6_3mc", "property": "electronic permittivity and Born charges", "method": {"name": "HSE06 perturbation theory, with the ions held, on the structure from r²SCAN", "program": "dft", "known_error": "In our tests of HSE06 on 19 crystals without moments, the electronic permittivity was typically 2% from the measured one, and at worst 35% too low."}, "notes": ["The indices and the reflectance, at normal incidence, hold well below the gap and above the vibrations, and the polarisability is by Clausius and Mossotti's relation. A single permittivity is a mean over directions, and the single index and the reflectance follow from the mean electronic permittivity. The principal indices are listed lowest first, and the birefringence is their spread.", "Tensors have x along a and y in the plane of a and b, and a Born tensor is that of the atom at its site's listed position, with a row for each direction of the field.", "The structure's stability wasn't tested in HSE06.", "The remaining notes are on the crystal's structure and ground state.", "The gap in r²SCAN is typically 20 to 30% too narrow, by our tests."], "structure": {"cell": {"a": 3.806, "c": 6.245}, "sites": [["Zn", "2b", "1/3", "2/3", 0], ["S", "2b", "1/3", "2/3", 0.3743]], "relaxed_in": "r²SCAN", "starting_structure": "a measured one from the Crystallography Open Database"}, "values": {"electronic_permittivity": 5.1, "refractive_index": 2.26, "principal_refractive_indices": [2.252, 2.252, 2.273], "birefringence": 0.022, "reflectance_below_the_gap": 0.149, "electronic_polarisability_Å3_per_formula_unit": 5.4, "electronic_permittivity_tensor": [[5.07, 0, 0], [0, 5.07, 0], [0, 0, 5.17]], "born_charges_e": [{"site": "Zn", "mean": 1.99, "tensor": [[1.96, 0, 0], [0, 1.96, 0], [0, 0, 2.05]]}, {"site": "S", "mean": -1.99, "tensor": [[-1.96, 0, 0], [0, -1.96, 0], [0, 0, -2.05]]}]}, "measured": ["The measured refractive index is 2.288, for light of 1.4 μm polarised along c, at room temperature (quoted by Durvasula and Murarka, GACIAC HB-84-01, 1984).", "The measured refractive index is 2.285, for light of 1.4 μm polarised in the basal plane, at room temperature (quoted by Durvasula and Murarka, GACIAC HB-84-01, 1984).", "An index that is measured with visible or near-infrared light lies above its long-wavelength limit, and the more so the nearer the light is to the gap.", "Measured on ZnS (phase not stated): electronic permittivity 5.13 (square of refractive index).", "Measured on ZnS (cubic, F-43m): electronic permittivity 5.1 (298 K).", "Measured on ZnS (zincblende, F-43m): electronic permittivity 5.35.", "Measured on ZnS (cubic, F-43m): refractive index 2.36 (polycrystal, at 600 nm, CVD, hot isostatically pressed, multispectral grade).", "Measured on ZnS (sphalerite, F-43m): refractive index 2.37 (at 589 nm).", "Measured on ZnS (cubic): refractive index 2.368 (wavelength not clearly stated).", "Measured on ZnS (wurtzite, P63mc): size of the birefringence 0.02.", "Measured on ZnS (wurtzite, P63mc): size of the birefringence 0.004 (single crystal, at 1400 nm)."], "ground_state": {"method": "r²SCAN", "program": "dft", "energy_above_hull_meV_per_atom": 0, "magnetic_order": "none"}, "run_times": {"this_property": ["HSE06 single point (4 atoms, 75 k-points): 4 s on 16 vCPUs (AMD EPYC).", "HSE06 DFPT permittivity and Born charges with their ground state (4 atoms, 75 k-points, 600-point k-mesh for the field's response in a reduced basis, 32-point k-mesh for the exact exchange in that response): 1.8 min on 16 vCPUs (AMD EPYC).", "Together these used 30 vCPU-minutes."]}}